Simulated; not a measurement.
{"what": "Modifying a surface, as before an etch: O replaced by S, on bare monoclinic ZrO₂(-111)", "coverage": "4 exchanges in the cell, which is 3.0 per nm², or 4/3 for each (1×1) cell of the unreconstructed face", "series": "The coverage changes, through 1, 2, 4, 7, 9 and 14 in the cell.", "method": "Plane-wave PAW DFT in our DFT code, with a smooth cutoff centred on 570 eV, a Γ-centred 2×2 mesh, a dipole correction, and Gaussian smearing of 0.02 eV, extrapolated to zero. Slabs and gases were relaxed in r²SCAN+rVV10. RPBE, rev-vdW-DF2 and HSE06 are single points on the r²SCAN+rVV10 structures and lattice, and of those only rev-vdW-DF2 has dispersion. The cell keeps the untreated lattice, so a modified layer can be strained. Energies have no zero-point, thermal or spin–orbit terms, and none is a barrier. Each slab's energy had a search for lower electronic states, spin-polarised ones included (a lighter one in HSE06). Each gas is the lowest of a few shapes, in each functional's own lowest spin, which needn't be the measured ground state.", "starting_surface": "Zr₃₆O₇₂, over 133.1 Å². The slab was cut from the bulk crystal, with 3 trilayers, of which the lowest is held. Its back is bare and relaxed.", "search": "Basin hopping with short anneals, on the learned potentials PET-MAD-XS and PET-MAD-S (1.6), which have no spin, tried 6,016 structures, with the added atoms on the surface, in its bonds and beneath it. The lowest structures on like materials were also tried here, first on a learned potential. The surface's own atoms could move, but none was added or lost beyond the exchange, which fixes only the net composition. A structure didn't count if a molecule had come off, if two like added atoms had bonded, if one lay among the held atoms, or if it stood over 6 Å above the starting top. DFT calculated 16 of them and relaxed 7, with PET-MAD-S choosing the optimiser's steps. The lowest in this cell needn't be the real surface's form, nor one that it can reach.", "known_errors": "This surface's values haven't been checked against measurements. On elemental metals, r²SCAN+rVV10 overbound 14 measured adatoms by a mean 12% of their bonds (0.41 eV), and RPBE erred by 5%. Against nine measured enthalpies of reactions among main-group gases, the bare electronic energies were off by a mean 2% (0.16 eV) in r²SCAN+rVV10, 8% in RPBE, 5% in rev-vdW-DF2 and 2% in HSE06. Against four of tungsten's fluorides, which also lack spin–orbit coupling, r²SCAN+rVV10 overbound by a mean 7% (0.9 eV). Removal energies haven't been checked against measurements, and aren't etch rates. They can jump by several eV between coverages, with how well the hole heals. Of about 1,600 whose remaining atoms another calculation also reached, a fifth were over 10% lower with the rest in its lowest known form. RPBE's removal energies can be far below the others'. In one test each on Si, TiN and HfO₂, relaxing the slabs in RPBE at its own volume raised them by 1, 5 and 19% (up to 0.65 eV), which closed under a fifth of that difference. A second search, twice as hard and from another seed, ended over 0.05 eV a cell above or below the first in 3 of 78 plain overlayers, and in 33 of 76 rebuilt layers. Those 33 differed by a median 3% of the mean reaction energy (0.04 eV), and four by over 10%. On the same structures and one k-point, VASP differed from our DFT code by a mean 0.7% in both 173 reaction energies (0.01 eV) and 100 removal energies (0.03 eV).", "lowest_structure_in_r²SCAN+rVV10": "The added atoms lie on the surface, and break none of its back bonds.", "reaction_energies_eV (negative is downhill)": [{"reaction": "O(surface) + H₂S(g) → S(surface) + H₂O(g)", "mean_from_the_starting_surface": {"r²SCAN+rVV10": -0.17, "RPBE": 0.0, "rev-vdW-DF2": -0.08, "HSE06": -0.23}, "methods_on_its_sign": "too near zero to tell", "mean_from_2_to_4_in_the_cell": {"r²SCAN+rVV10": 0.06, "RPBE": 0.22, "rev-vdW-DF2": 0.13, "HSE06": 0.02}}, {"reaction": "O(surface) + 1/2 S₂(g) → S(surface) + 1/2 O₂(g)", "mean_from_the_starting_surface": {"r²SCAN+rVV10": 1.5, "RPBE": 1.6, "rev-vdW-DF2": 1.58, "HSE06": 1.44}, "methods_on_its_sign": "they agree"}], "the_modified_layer": {"about": "All in r²SCAN+rVV10, as means over each group. For the surface's own atoms, two numbers are the values before and after the modification. Bonds are judged by distance. A back bond joins two of the starting surface's atoms, other than H and terminal groups, and counts as broken once it's 25% longer or another atom has gone into it. ICOHP (more negative for a stronger covalent bond, and not a bond energy) and the bond order ICOBI come from our DFT code's own, still provisional projection, and compare only between bonds of the same elements. Bader's charges are left out where their basins are in doubt. Löwdin's depend on the projection, and show only trends.", "added_atoms": [{"atoms": "3 S, bonded to 3 Zr", "height_over_those_Å": 1.43, "Bader_charge_e": -1.19, "Löwdin_charge_e": -0.55, "S–Zr": {"length_Å": 2.61, "range_Å": [2.51, 2.67], "ICOHP_eV": -3.51, "ICOBI": 0.65}}, {"atoms": "1 S, bonded to 2 Zr", "height_over_those_Å": 1.76, "Bader_charge_e": -1.06, "Löwdin_charge_e": -0.49, "S–Zr": {"length_Å": 2.469, "ICOHP_eV": -4.65, "ICOBI": 0.96}}], "lowest_and_highest_added_atom_over_the_starting_top_Å": [0.28, 0.59], "mean_distance_to_the_nearest_like_added_atom_Å": {"S": 4.09}, "the_surface's_atoms": [{"atoms": "9 Zr, bonded to 1 S of the added atoms", "rise_Å": 0.01, "Bader_charge_e": [2.65, 2.58], "change_of_Löwdin_charge_e": -0.11, "back_bonds_an_atom": {"before": 6.1, "kept": 5.1, "lost_in_the_exchange": 1.0}, "kept_back_bonds": {"to": "O", "length_Å": [2.135, 2.118], "ICOHP_eV": [-4.31, -4.4], "ICOBI": [0.581, 0.583]}}, {"atoms": "1 Zr, bonded to 2 S of the added atoms", "rise_Å": 0.01, "Bader_charge_e": [2.65, 2.5], "change_of_Löwdin_charge_e": -0.23, "back_bonds_an_atom": {"before": 6.0, "kept": 4.0, "lost_in_the_exchange": 2.0}, "kept_back_bonds": {"to": "O", "length_Å": [2.164, 2.111], "ICOHP_eV": [-4.08, -4.44], "ICOBI": [0.551, 0.588]}}], "broken_back_bonds_in_the_cell": 0}, "levels_eV": {"about": "The edges are the highest filled and lowest empty levels on the mesh, from the vacuum over the top face. The whole slab's are often states of its untreated back, so the upper half's take only levels with a third or more of their weight above about the starting slab's middle, and can jump by 1 eV or more as a level crosses that share. They are a thin slab's, which may be surface states, and aren't the bulk's ionisation energy or electron affinity.", "edges": {"r²SCAN+rVV10": {"before": {"whole_slab": [-6.85, -2.73], "upper_half": [-6.86, -2.73]}, "after": {"whole_slab": [-6.32, -3.75], "upper_half": [-6.32, -3.75]}}, "HSE06": {"before": {"whole_slab": [-7.54, -2.34], "upper_half": [-7.55, -2.34]}, "after": {"whole_slab": [-6.71, -3.38], "upper_half": [-6.71, -3.38]}}}, "rise_of_the_vacuum_level_over_the_held_atoms'_potential": {"r²SCAN+rVV10": 0.94, "RPBE": 0.92, "rev-vdW-DF2": 0.84, "HSE06": 0.96}}, "other_structures": {"others_that_r²SCAN+rVV10_relaxed_to_within_0.01_to_0.2_eV_a_cell": 1, "some_with_other_sites_or_bonds (which needn't be the next lowest)": [{"r²SCAN+rVV10_energy_above_this_one_eV_a_cell": 0.13, "added_atoms": "4 S bonded to 3 Zr. Broken bonds of the surface's own: 0."}, {"r²SCAN+rVV10_energy_above_this_one_eV_a_cell": 1.73, "added_atoms": "2 S bonded to 2 Zr; 2 S bonded to 3 Zr. Broken bonds of the surface's own: 1. New ones: 2."}]}, "structure": {"about": "Relaxed in r²SCAN+rVV10, in Cartesian Å, and without its 63 deepest atoms.", "cell": [[11.97, 0.0, 0.0], [-4.981, 11.115, 0.0], [0.0, 0.0, 28.0]], "added": ["S 1.24 10.24 11.40", "S 9.45 1.67 11.10", "S 3.78 5.38 11.09", "S -1.90 9.06 11.09"], "others": ["O 6.74 6.46 10.79", "O 0.40 2.75 10.78", "O 3.28 1.76 10.33", "O -2.36 5.43 10.32", "O 4.00 9.12 10.31", "Zr 5.15 7.31 9.93", "Zr -1.19 3.61 9.93", "Zr -0.57 11.06 9.92", "O 0.07 5.28 9.92", "O 6.41 8.97 9.89", "O 5.67 1.56 9.69", "O 6.52 3.88 9.68", "Zr -1.17 6.96 9.66", "Zr 5.17 10.66 9.65", "Zr 4.48 3.26 9.63", "O 0.19 0.20 9.61", "O 0.85 7.61 9.59", "Zr 7.60 2.08 9.41", "Zr 1.94 5.80 9.40", "Zr -3.70 9.50 9.39", "Zr 7.73 5.55 9.39", "Zr 1.40 1.87 9.38", "Zr 2.14 9.21 9.35", "O 2.51 3.82 8.86", "O -3.15 7.51 8.86", "O 8.18 0.11 8.85", "O 8.92 3.53 8.68", "O -2.38 10.98 8.68", "O 3.27 7.28 8.68", "O 0.40 10.15 8.41", "O 6.02 6.47 8.33", "O -0.28 2.81 8.32", "O -1.10 6.63 7.66", "O 5.24 10.35 7.65", "O 4.56 2.99 7.63", "O 1.63 5.69 7.28", "O 7.29 1.98 7.27", "O -4.01 9.39 7.27", "O 8.10 5.59 7.11", "O 2.45 9.30 7.11", "O 1.78 1.89 7.10"]}, "run_times": ["r²SCAN+rVV10 relaxation of the starting surface in our DFT code, with other functionals' single points (108 atoms): 527 s on 16 vCPUs (AMD EPYC).", "r²SCAN+rVV10 relaxations of a gas in our DFT code, with other functionals' single points, 4 runs (2 to 3 atoms): 143 to 800 s each on 8 vCPUs (AMD EPYC).", "relaxations with the treatment undone, on the learned potential PET-MAD-S (1.6): 464 s on 16 vCPUs (Intel Xeon).", "HSE06 single points in our DFT code, from r²SCAN+rVV10's states (108 atoms): 49 s on one H200.", "basin hopping on the learned potentials PET-MAD-XS and PET-MAD-S (1.6), 2 runs (108 atoms): 1,038 to 1,339 s each on 16 vCPUs (Intel Xeon).", "r²SCAN+rVV10 relaxations of a coverage's candidates in our DFT code, with other functionals' single points (108 atoms): 4,719 s on 16 vCPUs (Intel Xeon).", "relaxations with a learned potential, and not DFT (108 atoms): 1 s on one shared H100.", "HSE06 single points in our DFT code, from r²SCAN+rVV10's states (108 atoms): 60 s on one H100."]}